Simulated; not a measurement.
{"material": "amorphous Hf₀.₉Er₀.₁O₁.₉₅ on 4H-SiC", "family": "amorphous insulators on GaN and silicon carbide", "design": {"channel": "4H-SiC", "host": "Hf", "guest": "Er", "share": 0.1, "nitrogen": 0}, "what": "one periodic stack of amorphous Hf₀.₉Er₀.₁O₁.₉₅ and 4H-SiC(0001), with two interfaces", "formula": "Er4Hf31C120H24O80Si120", "method": "Quenched from the melt with the learned potential PET-MAD, and partly relaxed in r²SCAN (our DFT code) with the channel's inner planes held. The barriers use this stack's line-up, HSE06 edges for the channel, and dielectric-dependent PBE0 edges for the vibrating glass. The channel is two mirrored halves, whose backs are capped with hydrogen and face each other across a gap.", "check_against_measurements": {"summary": "Barriers for holes were compared with 18 photoemission values from three groups, mostly of simple oxides on GaN. A change of insulator within one group's values was 0.63 eV off, against 1.03 eV for predicting no change, but among the metal oxides alone it was hardly better than predicting no change. Barriers for electrons failed the same check (1.6 eV off, no better than no change), and oxynitrides, the interface's own dipole and the other properties are unchecked.", "properties": {"barrier for holes": {"bar": "missed, with an error in a change of 0.63 eV, where 0.5 was allowed and predicting no change gives 1.03", "least_change_taken_as_resolved": "0.65 eV"}}, "failed": {"barrier for electrons": "an error in a change of 1.63 eV, against a bar of 0.50 and 1.60 for predicting no change"}}, "known_limit": "Against 12 measured cases on GaN and SiC, ten of this method's conduction edges were within about 0.8 eV, as often high as low. MgO's was about 3 eV too low, and that of an oxide of Al and Ti 1.5 eV too high. So a change in the barrier for electrons between insulators was no better than predicting none. Where our DFT code holds a lanthanide's 4f shell in the core, it uses pslibrary's PAW files with an added f projector. That projector was set by agreement with VASP, so a repeat in VASP isn't wholly independent.", "caveats": ["The learned potential treated Er as Y. DFT has Er with its 4f shell in the core, so the edges leave out any 4f levels.", "By our own rule, a cell is partly crystallised if its cations' strongest Bragg peak is over half a perfect crystal's. Glassy ones have 0.15 to 0.4 of it, and some lie between.", "The hybrid's gaps of these glasses can miss those of real films by about 2 eV either way. Silica's is 9.9 eV against a measured 8.9 (Afanas'ev and Stesmans, 2000), and MgO's barriers on GaN are 2.3 eV for holes and 0.1 for electrons, against a measured 1.2 and 2.8 (Supardan and colleagues, 2019)."], "against_photoemission": "This very pair wasn't compared. In the check's HfO₂ on 4H-SiC, the insulator's conduction edge over the channel's valence edge is 0.23 eV above one group's measured value, and the barrier for holes is 0.57 eV above one group's measured value. This design may miss by another amount.", "quench_ps": 13.8, "partly_crystallised": false, "strongest_bragg_peak_of_the_cations": 0.21, "barriers_ev": {"electrons": 1.006, "holes": 1.945}, "r2scan_gap_at_one_k_point_ev": 2.49, "largest_force_left_ev_angstrom": 0.081, "structure_from_learned_potential": {"lattice_angstrom": [[9.228, 5.328, 0.0], [-9.228, 5.328, 0.0], [0.0, 0.0, 46.154]], "sites_fractional": [["Si", 0.0007, 0.5019, 0.5942], ["Si", 0.1716, 0.8354, 0.596], ["Si", 0.0022, 0.0016, 0.5953], ["Si", 0.1658, 0.3328, 0.594], ["Si", 0.336, 0.6662, 0.5928], ["Si", 0.3347, 0.1694, 0.5931], ["Si", 0.4987, 0.5013, 0.5937], ["Si", 0.6691, 0.8401, 0.5946], ["Si", 0.4991, 0.0006, 0.5939], ["Si", 0.6674, 0.3385, 0.5946], ["Si", 0.83, 0.6689, 0.5931], ["Si", 0.8361, 0.1717, 0.5938], ["C", 0.1684, 0.6687, 0.5809], ["C", 0.3344, 0.0014, 0.5805], ["C", 0.1658, 0.1663, 0.5802], ["C", 0.3323, 0.4979, 0.5797], ["C", 0.5025, 0.8366, 0.5801], ["C", 0.5013, 0.3362, 0.58], ["C", 0.6643, 0.6708, 0.5801], ["C", 0.8366, 0.0038, 0.5809], ["C", 0.667, 0.1694, 0.5812], ["C", 0.8341, 0.5033, 0.5804], ["C", 0.0023, 0.8348, 0.5817], ["C", 0.001, 0.3354, 0.58], ["Si", 0.1666, 0.6672, 0.5397], ["Si", 0.3333, 0.9999, 0.5395], ["Si", 0.166, 0.1663, 0.5394], ["Si", 0.3329, 0.4991, 0.5391], ["Si", 0.5007, 0.834, 0.5393], ["Si", 0.5003, 0.3339, 0.5393], ["Si", 0.6658, 0.6675, 0.5392], ["Si", 0.8342, 0.0007, 0.5396], ["Si", 0.6665, 0.1672, 0.5397], ["Si", 0.8334, 0.5005, 0.5394], ["Si", 0.0009, 0.8338, 0.5399], ["Si", 0.0002, 0.3336, 0.5393], ["C", 0.1667, 0.5, 0.5257], ["C", 0.3333, 0.8333, 0.5257], ["C", 0.1667, 1.0, 0.5257], ["C", 0.3333, 0.3333, 0.5257], ["C", 0.5, 0.6667, 0.5257], ["C", 0.5, 0.1667, 0.5257], ["C", 0.6667, 0.5, 0.5257], ["C", 0.8333, 0.8333, 0.5257], ["C", 0.6667, 1.0, 0.5257], ["C", 0.8333, 0.3333, 0.5257], ["C", 0.0, 0.6667, 0.5257], ["C", 0.0, 0.1667, 0.5257], ["Si", 0.1667, 0.5, 0.4846], ["Si", 0.3333, 0.8333, 0.4846], ["Si", 0.1667, 1.0, 0.4846], ["Si", 0.3333, 0.3333, 0.4846], ["Si", 0.5, 0.6667, 0.4846], ["Si", 0.5, 0.1667, 0.4846], ["Si", 0.6667, 0.5, 0.4846], ["Si", 0.8333, 0.8333, 0.4846], ["Si", 0.6667, 1.0, 0.4846], ["Si", 0.8333, 0.3333, 0.4846], ["Si", 0.0, 0.6667, 0.4846], ["Si", 0.0, 0.1667, 0.4846], ["C", 0.1667, 0.6667, 0.471], ["C", 0.3333, 0.0, 0.471], ["C", 0.1667, 0.1667, 0.471], ["C", 0.3333, 0.5, 0.471], ["C", 0.5, 0.8333, 0.471], ["C", 0.5, 0.3333, 0.471], ["C", 0.6667, 0.6667, 0.471], ["C", 0.8333, 0.0, 0.471], ["C", 0.6667, 0.1667, 0.471], ["C", 0.8333, 0.5, 0.471], ["C", 0.0, 0.8333, 0.471], ["C", 0.0, 0.3333, 0.471], ["Si", 0.1667, 0.6667, 0.4301], ["Si", 0.3333, 0.0, 0.4301], ["Si", 0.1667, 0.1667, 0.4301], ["Si", 0.3333, 0.5, 0.4301], ["Si", 0.5, 0.8333, 0.4301], ["Si", 0.5, 0.3333, 0.4301], ["Si", 0.6667, 0.6667, 0.4301], ["Si", 0.8333, 0.0, 0.4301], ["Si", 0.6667, 0.1667, 0.4301], ["Si", 0.8333, 0.5, 0.4301], ["Si", 0.0, 0.8333, 0.4301], ["Si", 0.0, 0.3333, 0.4301], ["C", 1.0, 0.5, 0.4166], ["C", 0.1667, 0.8333, 0.4166], ["C", 0.0, 0.0, 0.4166], ["C", 0.1667, 0.3333, 0.4166], ["C", 0.3333, 0.6667, 0.4166], ["C", 0.3333, 0.1667, 0.4166], ["C", 0.5, 0.5, 0.4166], ["C", 0.6667, 0.8333, 0.4166], ["C", 0.5, 1.0, 0.4166], ["C", 0.6667, 0.3333, 0.4166], ["C", 0.8333, 0.6667, 0.4166], ["C", 0.8333, 0.1667, 0.4166], ["Si", 1.0, 0.5, 0.3755], ["Si", 0.1667, 0.8333, 0.3755], ["Si", 0.0, 0.0, 0.3755], ["Si", 0.1667, 0.3333, 0.3755], ["Si", 0.3333, 0.6667, 0.3755], ["Si", 0.3333, 0.1667, 0.3755], ["Si", 0.5, 0.5, 0.3755], ["Si", 0.6667, 0.8333, 0.3755], ["Si", 0.5, 1.0, 0.3755], ["Si", 0.6667, 0.3333, 0.3755], ["Si", 0.8333, 0.6667, 0.3755], ["Si", 0.8333, 0.1667, 0.3755], ["C", 0.1667, 0.6667, 0.3619], ["C", 0.3333, 0.0, 0.3619], ["C", 0.1667, 0.1667, 0.3619], ["C", 0.3333, 0.5, 0.3619], ["C", 0.5, 0.8333, 0.3619], ["C", 0.5, 0.3333, 0.3619], ["C", 0.6667, 0.6667, 0.3619], ["C", 0.8333, 0.0, 0.3619], ["C", 0.6667, 0.1667, 0.3619], ["C", 0.8333, 0.5, 0.3619], ["C", 0.0, 0.8333, 0.3619], ["C", 0.0, 0.3333, 0.3619], ["H", 0.1667, 0.6667, 0.3387], ["H", 0.3333, 0.0, 0.3387], ["H", 0.1667, 0.1667, 0.3387], ["H", 0.3333, 0.5, 0.3387], ["H", 0.5, 0.8333, 0.3387], ["H", 0.5, 0.3333, 0.3387], ["H", 0.6667, 0.6667, 0.3387], ["H", 0.8333, 0.0, 0.3387], ["H", 0.6667, 0.1667, 0.3387], ["H", 0.8333, 0.5, 0.3387], ["H", 0.0, 0.8333, 0.3387], ["H", 0.0, 0.3333, 0.3387], ["Si", 0.0001, 0.5008, 0.9995], ["Si", 0.1682, 0.8382, 0.0009], ["Si", 0.9991, 0.0057, 0.0019], ["Si", 0.1695, 0.3384, 0.9996], ["Si", 0.3303, 0.6666, 0.9998], ["Si", 0.3286, 0.1655, 0.0004], ["Si", 0.5035, 0.5039, 0.9994], ["Si", 0.6666, 0.8326, 0.0], ["Si", 0.5018, 0.0027, 0.9991], ["Si", 0.6635, 0.3358, 0.0002], ["Si", 0.8344, 0.6701, 0.9995], ["Si", 0.833, 0.1759, 0.0011], ["C", 0.1646, 0.6682, 0.0133], ["C", 0.3356, 0.003, 0.0139], ["C", 0.1667, 0.1711, 0.0142], ["C", 0.3364, 0.5033, 0.0131], ["C", 0.4995, 0.8337, 0.0127], ["C", 0.4969, 0.3343, 0.013], ["C", 0.668, 0.6683, 0.0139], ["C", 0.8301, 0.0042, 0.0132], ["C", 0.6651, 0.1703, 0.0138], ["C", 0.8336, 0.5018, 0.0128], ["C", 1.0, 0.8367, 0.0137], ["C", 0.0025, 0.3372, 0.0139], ["Si", 0.1661, 0.6667, 0.0545], ["Si", 0.334, 0.0006, 0.0546], ["Si", 0.167, 0.1678, 0.0548], ["Si", 0.3342, 0.5006, 0.0543], ["Si", 0.4998, 0.8332, 0.0541], ["Si", 0.4993, 0.3335, 0.0544], ["Si", 0.6666, 0.6668, 0.0546], ["Si", 0.8324, 0.0006, 0.0546], ["Si", 0.6661, 0.1672, 0.0547], ["Si", 0.8336, 0.5004, 0.0542], ["Si", 0.9999, 0.8335, 0.0546], ["Si", 0.0007, 0.3341, 0.0547], ["C", 0.1667, 0.5, 0.0681], ["C", 0.3333, 0.8333, 0.0681], ["C", 0.1667, 1.0, 0.0681], ["C", 0.3333, 0.3333, 0.0681], ["C", 0.5, 0.6667, 0.0681], ["C", 0.5, 0.1667, 0.0681], ["C", 0.6667, 0.5, 0.0681], ["C", 0.8333, 0.8333, 0.0681], ["C", 0.6667, 1.0, 0.0681], ["C", 0.8333, 0.3333, 0.0681], ["C", 0.0, 0.6667, 0.0681], ["C", 0.0, 0.1667, 0.0681], ["Si", 0.1667, 0.5, 0.1091], ["Si", 0.3333, 0.8333, 0.1091], ["Si", 0.1667, 1.0, 0.1091], ["Si", 0.3333, 0.3333, 0.1091], ["Si", 0.5, 0.6667, 0.1091], ["Si", 0.5, 0.1667, 0.1091], ["Si", 0.6667, 0.5, 0.1091], ["Si", 0.8333, 0.8333, 0.1091], ["Si", 0.6667, 1.0, 0.1091], ["Si", 0.8333, 0.3333, 0.1091], ["Si", 0.0, 0.6667, 0.1091], ["Si", 0.0, 0.1667, 0.1091], ["C", 0.1667, 0.6667, 0.1228], ["C", 0.3333, 0.0, 0.1228], ["C", 0.1667, 0.1667, 0.1228], ["C", 0.3333, 0.5, 0.1228], ["C", 0.5, 0.8333, 0.1228], ["C", 0.5, 0.3333, 0.1228], ["C", 0.6667, 0.6667, 0.1228], ["C", 0.8333, 0.0, 0.1228], ["C", 0.6667, 0.1667, 0.1228], ["C", 0.8333, 0.5, 0.1228], ["C", 0.0, 0.8333, 0.1228], ["C", 0.0, 0.3333, 0.1228], ["Si", 0.1667, 0.6667, 0.1637], ["Si", 0.3333, 0.0, 0.1637], ["Si", 0.1667, 0.1667, 0.1637], ["Si", 0.3333, 0.5, 0.1637], ["Si", 0.5, 0.8333, 0.1637], ["Si", 0.5, 0.3333, 0.1637], ["Si", 0.6667, 0.6667, 0.1637], ["Si", 0.8333, 0.0, 0.1637], ["Si", 0.6667, 0.1667, 0.1637], ["Si", 0.8333, 0.5, 0.1637], ["Si", 0.0, 0.8333, 0.1637], ["Si", 0.0, 0.3333, 0.1637], ["C", 1.0, 0.5, 0.1772], ["C", 0.1667, 0.8333, 0.1772], ["C", 0.0, 0.0, 0.1772], ["C", 0.1667, 0.3333, 0.1772], ["C", 0.3333, 0.6667, 0.1772], ["C", 0.3333, 0.1667, 0.1772], ["C", 0.5, 0.5, 0.1772], ["C", 0.6667, 0.8333, 0.1772], ["C", 0.5, 1.0, 0.1772], ["C", 0.6667, 0.3333, 0.1772], ["C", 0.8333, 0.6667, 0.1772], ["C", 0.8333, 0.1667, 0.1772], ["Si", 1.0, 0.5, 0.2182], ["Si", 0.1667, 0.8333, 0.2182], ["Si", 0.0, 0.0, 0.2182], ["Si", 0.1667, 0.3333, 0.2182], ["Si", 0.3333, 0.6667, 0.2182], ["Si", 0.3333, 0.1667, 0.2182], ["Si", 0.5, 0.5, 0.2182], ["Si", 0.6667, 0.8333, 0.2182], ["Si", 0.5, 1.0, 0.2182], ["Si", 0.6667, 0.3333, 0.2182], ["Si", 0.8333, 0.6667, 0.2182], ["Si", 0.8333, 0.1667, 0.2182], ["C", 0.1667, 0.6667, 0.2319], ["C", 0.3333, 0.0, 0.2319], ["C", 0.1667, 0.1667, 0.2319], ["C", 0.3333, 0.5, 0.2319], ["C", 0.5, 0.8333, 0.2319], ["C", 0.5, 0.3333, 0.2319], ["C", 0.6667, 0.6667, 0.2319], ["C", 0.8333, 0.0, 0.2319], ["C", 0.6667, 0.1667, 0.2319], ["C", 0.8333, 0.5, 0.2319], ["C", 0.0, 0.8333, 0.2319], ["C", 0.0, 0.3333, 0.2319], ["H", 0.1667, 0.6667, 0.2551], ["H", 0.3333, 0.0, 0.2551], ["H", 0.1667, 0.1667, 0.2551], ["H", 0.3333, 0.5, 0.2551], ["H", 0.5, 0.8333, 0.2551], ["H", 0.5, 0.3333, 0.2551], ["H", 0.6667, 0.6667, 0.2551], ["H", 0.8333, 0.0, 0.2551], ["H", 0.6667, 0.1667, 0.2551], ["H", 0.8333, 0.5, 0.2551], ["H", 0.0, 0.8333, 0.2551], ["H", 0.0, 0.3333, 0.2551], ["O", 0.382, 0.6356, 0.8453], ["O", 0.821, 0.1912, 0.7384], ["O", 0.0776, 0.6144, 0.7438], ["Hf", 0.7467, 0.0437, 0.7772], ["Er", 0.8205, 0.0246, 0.9372], ["Hf", 0.4943, 0.6649, 0.8814], ["O", 0.7897, 0.4176, 0.7444], ["O", 0.5351, 0.0625, 0.6845], ["Hf", 0.6653, 0.2244, 0.7133], ["O", 0.982, 0.9484, 0.6906], ["O", 0.6336, 0.3103, 0.909], ["O", 0.9738, 0.4849, 0.9087], ["Hf", 0.2074, 0.6232, 0.7077], ["Hf", 0.0808, 0.7538, 0.7755], ["O", 0.6001, 0.6088, 0.7834], ["O", 0.3108, 0.658, 0.9645], ["O", 0.2683, 0.0621, 0.6824], ["Hf", 0.1421, 0.9625, 0.7191], ["O", 0.8836, 0.2605, 0.7926], ["O", 0.3098, 0.1556, 0.9646], ["O", 0.6977, 0.5969, 0.7318], ["O", 0.1893, 0.7497, 0.8606], ["O", 0.2718, 0.7954, 0.7979], ["O", 0.3282, 0.6408, 0.909], ["Hf", 0.8431, 0.4006, 0.8212], ["O", 0.1986, 0.4974, 0.675], ["O", 0.5194, 0.5261, 0.9067], ["Er", 0.4527, 0.3149, 0.9311], ["Hf", 0.9945, 0.363, 0.6609], ["Hf", 0.9164, 0.0922, 0.712], ["O", 0.0595, 0.434, 0.8462], ["O", 0.0022, 0.9981, 0.6319], ["O", 0.1243, 0.1415, 0.7292], ["O", 0.5003, 0.5031, 0.6297], ["O", 0.1772, 0.355, 0.9643], ["O", 0.8308, 0.1957, 0.9652], ["Hf", 0.1347, 0.985, 0.9382], ["Hf", 0.1964, 0.1771, 0.6578], ["Hf", 0.3299, 0.9172, 0.6654], ["O", 0.9954, 0.489, 0.6291], ["O", 0.6591, 0.3381, 0.9643], ["O", 0.9996, 0.0163, 0.9667], ["Hf", 0.2093, 0.6346, 0.8299], ["O", 0.8741, 0.5513, 0.8509], ["Er", 0.3548, 0.8414, 0.9343], ["O", 0.6699, 0.8237, 0.9067], ["O", 0.6774, 0.8259, 0.9639], ["O", 0.4493, 0.9645, 0.8936], ["O", 0.8291, 0.6717, 0.9641], ["O", 0.7411, 0.9342, 0.6863], ["O", 0.3812, 0.5875, 0.7191], ["O", 0.6924, 0.4146, 0.8004], ["Hf", 0.5955, 0.1624, 0.8785], ["O", 0.9833, 0.4946, 0.6941], ["O", 0.1568, 0.8325, 0.9123], ["O", 0.6145, 0.6595, 0.6757], ["Hf", 0.4051, 0.5859, 0.6611], ["O", 0.6858, 0.8655, 0.6308], ["O", 0.1006, 0.3211, 0.9076], ["O", 0.9142, 0.0794, 0.8652], ["O", 0.5257, 0.1601, 0.7456], ["O", 0.7688, 0.2455, 0.8532], ["Hf", 0.9631, 0.3949, 0.758], ["O", 0.8136, 0.9474, 0.7443], ["Hf", 0.7453, 0.7327, 0.8109], ["O", 0.2813, 0.1133, 0.9082], ["Hf", 0.9593, 0.2744, 0.8753], ["Hf", 0.686, 0.6705, 0.9354], ["O", 0.7778, 0.9249, 0.8053], ["O", 0.12, 0.3955, 0.7353], ["O", 0.5461, 0.8955, 0.753], ["O", 0.5908, 0.0619, 0.7991], ["Hf", 0.6092, 0.4454, 0.7631], ["Hf", 0.6634, 0.4985, 0.6576], ["O", 0.3943, 0.7689, 0.6793], ["O", 0.1919, 0.8068, 0.6996], ["O", 0.8111, 0.205, 0.6838], ["O", 0.8528, 0.665, 0.6775], ["Hf", 0.2808, 0.3599, 0.7213], ["O", 0.5215, 0.5096, 0.9633], ["O", 0.785, 0.179, 0.9085], ["O", 0.933, 0.7545, 0.8004], ["O", 0.6854, 0.7279, 0.8541], ["O", 0.04, 0.8758, 0.865], ["O", 0.1777, 0.8542, 0.9655], ["O", 0.4275, 0.1355, 0.8564], ["O", 0.5064, 0.9996, 0.964], ["Hf", 0.2617, 0.9656, 0.8751], ["O", 0.4998, 0.994, 0.6301], ["O", 0.3295, 0.1719, 0.6281], ["O", 0.0281, 0.5439, 0.7968], ["O", 0.6682, 0.3562, 0.6298], ["O", 0.3539, 0.662, 0.6271], ["Hf", 0.8076, 0.3394, 0.9362], ["O", 0.4073, 0.3522, 0.75], ["Hf", 0.8343, 0.8324, 0.6599], ["Hf", 0.9837, 0.6575, 0.8841], ["Hf", 0.8794, 0.594, 0.7153], ["O", 0.1589, 0.3222, 0.6295], ["O", 0.9969, 0.485, 0.9632], ["Hf", 0.1625, 0.4847, 0.9343], ["O", 0.8351, 0.1776, 0.63], ["O", 0.3539, 0.3651, 0.6794], ["O", 0.0557, 0.2218, 0.6798], ["O", 0.9636, 0.9668, 0.9155], ["O", 0.83, 0.6838, 0.9042], ["O", 0.6739, 0.3924, 0.6926], ["O", 0.8065, 0.6719, 0.6282], ["Er", 0.6176, 0.7529, 0.7254], ["Hf", 0.6728, 0.0334, 0.6573], ["O", 0.2339, 0.9504, 0.7583], ["Hf", 0.8656, 0.8835, 0.8769], ["Hf", 0.4372, 0.9786, 0.771], ["O", 0.193, 0.8439, 0.6313], ["O", 0.9794, 0.7831, 0.7381]]}, "structure_after_r2scan": {"lattice_angstrom": [[9.228, 5.328, 0.0], [-9.228, 5.328, 0.0], [0.0, 0.0, 46.154]], "sites_fractional": [["Si", 0.0002, 0.4989, 0.5944], ["Si", 0.1708, 0.8324, 0.5953], ["Si", 0.0009, 0.9976, 0.5952], ["Si", 0.1661, 0.3309, 0.594], ["Si", 0.3345, 0.6641, 0.5925], ["Si", 0.3339, 0.1671, 0.5927], ["Si", 0.4979, 0.4985, 0.5928], ["Si", 0.6685, 0.8373, 0.5942], ["Si", 0.499, 0.9981, 0.5936], ["Si", 0.6665, 0.3355, 0.5941], ["Si", 0.8285, 0.6656, 0.593], ["Si", 0.8359, 0.1689, 0.5933], ["C", 0.1671, 0.6657, 0.5806], ["C", 0.3342, 0.9997, 0.5803], ["C", 0.1649, 0.164, 0.5803], ["C", 0.3317, 0.4965, 0.5795], ["C", 0.5014, 0.8339, 0.5801], ["C", 0.5006, 0.3337, 0.5797], ["C", 0.6637, 0.6683, 0.5799], ["C", 0.8361, 0.0012, 0.5807], ["C", 0.6666, 0.167, 0.581], ["C", 0.8339, 0.5009, 0.5805], ["C", 0.0011, 0.8316, 0.5816], ["C", 0.0011, 0.3335, 0.58], ["Si", 0.1663, 0.6664, 0.5396], ["Si", 0.3334, 0.9996, 0.5394], ["Si", 0.1656, 0.1659, 0.5394], ["Si", 0.3328, 0.4988, 0.539], ["Si", 0.5006, 0.8335, 0.5392], ["Si", 0.5002, 0.3334, 0.5391], ["Si", 0.6656, 0.6671, 0.5391], ["Si", 0.8342, 0.0002, 0.5395], ["Si", 0.6664, 0.1668, 0.5396], ["Si", 0.8336, 0.5002, 0.5395], ["Si", 0.0006, 0.8331, 0.5399], ["Si", 0.0004, 0.3333, 0.5393], ["C", 0.1667, 0.5, 0.5257], ["C", 0.3333, 0.8333, 0.5257], ["C", 0.1667, 1.0, 0.5257], ["C", 0.3333, 0.3333, 0.5257], ["C", 0.5, 0.6667, 0.5257], ["C", 0.5, 0.1667, 0.5257], ["C", 0.6667, 0.5, 0.5257], ["C", 0.8333, 0.8333, 0.5257], ["C", 0.6667, 1.0, 0.5257], ["C", 0.8333, 0.3333, 0.5257], ["C", 0.0, 0.6667, 0.5257], ["C", 0.0, 0.1667, 0.5257], ["Si", 0.1667, 0.5, 0.4846], ["Si", 0.3333, 0.8333, 0.4846], ["Si", 0.1667, 1.0, 0.4846], ["Si", 0.3333, 0.3333, 0.4846], ["Si", 0.5, 0.6667, 0.4846], ["Si", 0.5, 0.1667, 0.4846], ["Si", 0.6667, 0.5, 0.4846], ["Si", 0.8333, 0.8333, 0.4846], ["Si", 0.6667, 1.0, 0.4846], ["Si", 0.8333, 0.3333, 0.4846], ["Si", 0.0, 0.6667, 0.4846], ["Si", 0.0, 0.1667, 0.4846], ["C", 0.1667, 0.6667, 0.471], ["C", 0.3333, 0.0, 0.471], ["C", 0.1667, 0.1667, 0.471], ["C", 0.3333, 0.5, 0.471], ["C", 0.5, 0.8333, 0.471], ["C", 0.5, 0.3333, 0.471], ["C", 0.6667, 0.6667, 0.471], ["C", 0.8333, 0.0, 0.471], ["C", 0.6667, 0.1667, 0.471], ["C", 0.8333, 0.5, 0.471], ["C", 0.0, 0.8333, 0.471], ["C", 0.0, 0.3333, 0.471], ["Si", 0.1667, 0.6667, 0.4301], ["Si", 0.3333, 0.0, 0.4301], ["Si", 0.1667, 0.1667, 0.4301], ["Si", 0.3333, 0.5, 0.4301], ["Si", 0.5, 0.8333, 0.4301], ["Si", 0.5, 0.3333, 0.4301], ["Si", 0.6667, 0.6667, 0.4301], ["Si", 0.8333, 0.0, 0.4301], ["Si", 0.6667, 0.1667, 0.4301], ["Si", 0.8333, 0.5, 0.4301], ["Si", 0.0, 0.8333, 0.4301], ["Si", 0.0, 0.3333, 0.4301], ["C", 1.0, 0.5, 0.4166], ["C", 0.1667, 0.8333, 0.4166], ["C", 0.0, 0.0, 0.4166], ["C", 0.1667, 0.3333, 0.4166], ["C", 0.3333, 0.6667, 0.4166], ["C", 0.3333, 0.1667, 0.4166], ["C", 0.5, 0.5, 0.4166], ["C", 0.6667, 0.8333, 0.4166], ["C", 0.5, 1.0, 0.4166], ["C", 0.6667, 0.3333, 0.4166], ["C", 0.8333, 0.6667, 0.4166], ["C", 0.8333, 0.1667, 0.4166], ["Si", 1.0, 0.5, 0.3755], ["Si", 0.1667, 0.8333, 0.3755], ["Si", 0.0, 0.0, 0.3755], ["Si", 0.1667, 0.3333, 0.3755], ["Si", 0.3333, 0.6667, 0.3755], ["Si", 0.3333, 0.1667, 0.3755], ["Si", 0.5, 0.5, 0.3755], ["Si", 0.6667, 0.8333, 0.3755], ["Si", 0.5, 1.0, 0.3755], ["Si", 0.6667, 0.3333, 0.3755], ["Si", 0.8333, 0.6667, 0.3755], ["Si", 0.8333, 0.1667, 0.3755], ["C", 0.1667, 0.6667, 0.3619], ["C", 0.3333, 0.0, 0.3619], ["C", 0.1667, 0.1667, 0.3619], ["C", 0.3333, 0.5, 0.3619], ["C", 0.5, 0.8333, 0.3619], ["C", 0.5, 0.3333, 0.3619], ["C", 0.6667, 0.6667, 0.3619], ["C", 0.8333, 0.0, 0.3619], ["C", 0.6667, 0.1667, 0.3619], ["C", 0.8333, 0.5, 0.3619], ["C", 0.0, 0.8333, 0.3619], ["C", 0.0, 0.3333, 0.3619], ["H", 0.1667, 0.6667, 0.3387], ["H", 0.3333, 0.0, 0.3387], ["H", 0.1667, 0.1667, 0.3387], ["H", 0.3333, 0.5, 0.3387], ["H", 0.5, 0.8333, 0.3387], ["H", 0.5, 0.3333, 0.3387], ["H", 0.6667, 0.6667, 0.3387], ["H", 0.8333, 0.0, 0.3387], ["H", 0.6667, 0.1667, 0.3387], ["H", 0.8333, 0.5, 0.3387], ["H", 0.0, 0.8333, 0.3387], ["H", 0.0, 0.3333, 0.3387], ["Si", 0.9989, 0.4969, 0.9994], ["Si", 0.1683, 0.8353, 0.0009], ["Si", 0.9999, 0.0032, 0.0018], ["Si", 0.169, 0.3353, 0.9998], ["Si", 0.3295, 0.6636, 0.9998], ["Si", 0.3286, 0.1631, 0.0003], ["Si", 0.5029, 0.5004, 0.9993], ["Si", 0.6664, 0.8297, 1.0], ["Si", 0.5006, 0.9994, 0.9987], ["Si", 0.6634, 0.3328, 0.0001], ["Si", 0.8345, 0.6675, 0.9997], ["Si", 0.8328, 0.1714, 0.0011], ["C", 0.1639, 0.6653, 0.0133], ["C", 0.3353, 0.0007, 0.0139], ["C", 0.1667, 0.1686, 0.0142], ["C", 0.3362, 0.5009, 0.0131], ["C", 0.4992, 0.8312, 0.0125], ["C", 0.4971, 0.3317, 0.013], ["C", 0.6675, 0.6656, 0.0138], ["C", 0.8304, 0.001, 0.0133], ["C", 0.6648, 0.1672, 0.0135], ["C", 0.833, 0.4992, 0.0127], ["C", 0.0002, 0.8345, 0.0137], ["C", 0.0017, 0.3339, 0.0139], ["Si", 0.1657, 0.666, 0.0544], ["Si", 0.3341, 0.0003, 0.0545], ["Si", 0.1669, 0.1674, 0.0548], ["Si", 0.3343, 0.5002, 0.0542], ["Si", 0.4997, 0.8327, 0.054], ["Si", 0.4992, 0.3328, 0.0543], ["Si", 0.6664, 0.6662, 0.0545], ["Si", 0.8324, 0.0001, 0.0546], ["Si", 0.6658, 0.1665, 0.0545], ["Si", 0.8335, 0.4998, 0.0542], ["Si", 0.9999, 0.8332, 0.0546], ["Si", 0.0005, 0.3335, 0.0546], ["C", 0.1667, 0.5, 0.0681], ["C", 0.3333, 0.8333, 0.0681], ["C", 0.1667, 1.0, 0.0681], ["C", 0.3333, 0.3333, 0.0681], ["C", 0.5, 0.6667, 0.0681], ["C", 0.5, 0.1667, 0.0681], ["C", 0.6667, 0.5, 0.0681], ["C", 0.8333, 0.8333, 0.0681], ["C", 0.6667, 1.0, 0.0681], ["C", 0.8333, 0.3333, 0.0681], ["C", 0.0, 0.6667, 0.0681], ["C", 0.0, 0.1667, 0.0681], ["Si", 0.1667, 0.5, 0.1091], ["Si", 0.3333, 0.8333, 0.1091], ["Si", 0.1667, 1.0, 0.1091], ["Si", 0.3333, 0.3333, 0.1091], ["Si", 0.5, 0.6667, 0.1091], ["Si", 0.5, 0.1667, 0.1091], ["Si", 0.6667, 0.5, 0.1091], ["Si", 0.8333, 0.8333, 0.1091], ["Si", 0.6667, 1.0, 0.1091], ["Si", 0.8333, 0.3333, 0.1091], ["Si", 0.0, 0.6667, 0.1091], ["Si", 0.0, 0.1667, 0.1091], ["C", 0.1667, 0.6667, 0.1228], ["C", 0.3333, 0.0, 0.1228], ["C", 0.1667, 0.1667, 0.1228], ["C", 0.3333, 0.5, 0.1228], ["C", 0.5, 0.8333, 0.1228], ["C", 0.5, 0.3333, 0.1228], ["C", 0.6667, 0.6667, 0.1228], ["C", 0.8333, 0.0, 0.1228], ["C", 0.6667, 0.1667, 0.1228], ["C", 0.8333, 0.5, 0.1228], ["C", 0.0, 0.8333, 0.1228], ["C", 0.0, 0.3333, 0.1228], ["Si", 0.1667, 0.6667, 0.1637], ["Si", 0.3333, 0.0, 0.1637], ["Si", 0.1667, 0.1667, 0.1637], ["Si", 0.3333, 0.5, 0.1637], ["Si", 0.5, 0.8333, 0.1637], ["Si", 0.5, 0.3333, 0.1637], ["Si", 0.6667, 0.6667, 0.1637], ["Si", 0.8333, 0.0, 0.1637], ["Si", 0.6667, 0.1667, 0.1637], ["Si", 0.8333, 0.5, 0.1637], ["Si", 0.0, 0.8333, 0.1637], ["Si", 0.0, 0.3333, 0.1637], ["C", 1.0, 0.5, 0.1772], ["C", 0.1667, 0.8333, 0.1772], ["C", 0.0, 0.0, 0.1772], ["C", 0.1667, 0.3333, 0.1772], ["C", 0.3333, 0.6667, 0.1772], ["C", 0.3333, 0.1667, 0.1772], ["C", 0.5, 0.5, 0.1772], ["C", 0.6667, 0.8333, 0.1772], ["C", 0.5, 1.0, 0.1772], ["C", 0.6667, 0.3333, 0.1772], ["C", 0.8333, 0.6667, 0.1772], ["C", 0.8333, 0.1667, 0.1772], ["Si", 1.0, 0.5, 0.2182], ["Si", 0.1667, 0.8333, 0.2182], ["Si", 0.0, 0.0, 0.2182], ["Si", 0.1667, 0.3333, 0.2182], ["Si", 0.3333, 0.6667, 0.2182], ["Si", 0.3333, 0.1667, 0.2182], ["Si", 0.5, 0.5, 0.2182], ["Si", 0.6667, 0.8333, 0.2182], ["Si", 0.5, 1.0, 0.2182], ["Si", 0.6667, 0.3333, 0.2182], ["Si", 0.8333, 0.6667, 0.2182], ["Si", 0.8333, 0.1667, 0.2182], ["C", 0.1667, 0.6667, 0.2319], ["C", 0.3333, 0.0, 0.2319], ["C", 0.1667, 0.1667, 0.2319], ["C", 0.3333, 0.5, 0.2319], ["C", 0.5, 0.8333, 0.2319], ["C", 0.5, 0.3333, 0.2319], ["C", 0.6667, 0.6667, 0.2319], ["C", 0.8333, 0.0, 0.2319], ["C", 0.6667, 0.1667, 0.2319], ["C", 0.8333, 0.5, 0.2319], ["C", 0.0, 0.8333, 0.2319], ["C", 0.0, 0.3333, 0.2319], ["H", 0.1667, 0.6667, 0.2551], ["H", 0.3333, 0.0, 0.2551], ["H", 0.1667, 0.1667, 0.2551], ["H", 0.3333, 0.5, 0.2551], ["H", 0.5, 0.8333, 0.2551], ["H", 0.5, 0.3333, 0.2551], ["H", 0.6667, 0.6667, 0.2551], ["H", 0.8333, 0.0, 0.2551], ["H", 0.6667, 0.1667, 0.2551], ["H", 0.8333, 0.5, 0.2551], ["H", 0.0, 0.8333, 0.2551], ["H", 0.0, 0.3333, 0.2551], ["O", 0.3796, 0.6191, 0.8466], ["O", 0.8051, 0.1689, 0.7373], ["O", 0.1126, 0.5898, 0.7469], ["Hf", 0.7426, 0.0245, 0.7767], ["Er", 0.8244, 0.0148, 0.9376], ["Hf", 0.4948, 0.6545, 0.8823], ["O", 0.7878, 0.4043, 0.7444], ["O", 0.5301, 0.0474, 0.6844], ["Hf", 0.6553, 0.2071, 0.7132], ["O", 0.9694, 0.9209, 0.693], ["O", 0.6302, 0.2931, 0.9092], ["O", 0.9698, 0.4694, 0.9086], ["Hf", 0.2102, 0.6159, 0.7075], ["Hf", 0.081, 0.7266, 0.7752], ["O", 0.5976, 0.5884, 0.7876], ["O", 0.3085, 0.6529, 0.9645], ["O", 0.2591, 0.0407, 0.6804], ["Hf", 0.138, 0.9354, 0.7179], ["O", 0.8793, 0.24, 0.7915], ["O", 0.3113, 0.1533, 0.9645], ["O", 0.6869, 0.5872, 0.7326], ["O", 0.1851, 0.7315, 0.8608], ["O", 0.2708, 0.7757, 0.7986], ["O", 0.329, 0.6321, 0.9097], ["Hf", 0.8413, 0.3802, 0.8213], ["O", 0.1955, 0.4781, 0.6765], ["O", 0.5192, 0.5138, 0.907], ["Er", 0.4574, 0.3062, 0.9315], ["Hf", 0.9921, 0.3526, 0.6605], ["Hf", 0.9328, 0.0896, 0.7144], ["O", 0.0578, 0.4152, 0.8464], ["O", 0.0003, 0.9894, 0.6318], ["O", 0.1411, 0.1244, 0.7261], ["O", 0.4951, 0.4957, 0.6289], ["O", 0.1765, 0.3491, 0.9645], ["O", 0.8295, 0.1845, 0.9651], ["Hf", 0.1383, 0.9797, 0.9385], ["Hf", 0.1969, 0.1683, 0.6578], ["Hf", 0.3307, 0.9056, 0.6639], ["O", 0.9964, 0.4843, 0.6294], ["O", 0.6582, 0.3323, 0.964], ["O", 0.0012, 0.0128, 0.9665], ["Hf", 0.2077, 0.6158, 0.8305], ["O", 0.8716, 0.5336, 0.8512], ["Er", 0.352, 0.8318, 0.9348], ["O", 0.6727, 0.8154, 0.9073], ["O", 0.6782, 0.8226, 0.9638], ["O", 0.4484, 0.9447, 0.8937], ["O", 0.8307, 0.6693, 0.9644], ["O", 0.7442, 0.9336, 0.6863], ["O", 0.372, 0.5704, 0.7223], ["O", 0.6896, 0.3875, 0.8003], ["Hf", 0.5933, 0.1439, 0.8792], ["O", 0.9846, 0.4876, 0.6958], ["O", 0.1577, 0.8219, 0.9125], ["O", 0.6054, 0.6506, 0.6754], ["Hf", 0.3968, 0.5732, 0.6595], ["O", 0.685, 0.861, 0.6305], ["O", 0.1008, 0.3108, 0.9082], ["O", 0.9193, 0.0677, 0.865], ["O", 0.5158, 0.1346, 0.7453], ["O", 0.7663, 0.2263, 0.8538], ["Hf", 0.9587, 0.3735, 0.7571], ["O", 0.8149, 0.9324, 0.7437], ["Hf", 0.7511, 0.7197, 0.8124], ["O", 0.2881, 0.1034, 0.9086], ["Hf", 0.958, 0.2592, 0.8759], ["Hf", 0.6855, 0.6622, 0.936], ["O", 0.7805, 0.9084, 0.8044], ["O", 0.086, 0.3226, 0.7342], ["O", 0.5429, 0.8753, 0.7517], ["O", 0.5861, 0.0378, 0.7986], ["Hf", 0.6088, 0.437, 0.7648], ["Hf", 0.6525, 0.4866, 0.6569], ["O", 0.396, 0.7532, 0.6796], ["O", 0.1968, 0.795, 0.6984], ["O", 0.8029, 0.2102, 0.6818], ["O", 0.8403, 0.6494, 0.6766], ["Hf", 0.2863, 0.3488, 0.7226], ["O", 0.5209, 0.5015, 0.9633], ["O", 0.7842, 0.163, 0.909], ["O", 0.9317, 0.732, 0.7993], ["O", 0.6869, 0.7191, 0.855], ["O", 0.0377, 0.8598, 0.8651], ["O", 0.1786, 0.8487, 0.9655], ["O", 0.4271, 0.1162, 0.8564], ["O", 0.502, 0.9934, 0.9635], ["Hf", 0.2603, 0.9485, 0.8753], ["O", 0.5013, 0.9905, 0.6298], ["O", 0.3287, 0.1694, 0.6277], ["O", 0.0229, 0.5216, 0.7971], ["O", 0.6648, 0.3503, 0.6294], ["O", 0.3471, 0.6582, 0.6272], ["Hf", 0.8045, 0.325, 0.9365], ["O", 0.4077, 0.3377, 0.752], ["Hf", 0.8307, 0.8256, 0.6597], ["Hf", 0.9798, 0.642, 0.8843], ["Hf", 0.8565, 0.5686, 0.7133], ["O", 0.1637, 0.323, 0.6297], ["O", 0.9931, 0.477, 0.9631], ["Hf", 0.1612, 0.476, 0.9345], ["O", 0.8367, 0.1733, 0.6293], ["O", 0.3525, 0.3515, 0.6802], ["O", 0.0354, 0.192, 0.6767], ["O", 0.9661, 0.958, 0.9158], ["O", 0.8285, 0.671, 0.9046], ["O", 0.663, 0.3797, 0.6927], ["O", 0.8002, 0.6647, 0.628], ["Er", 0.6148, 0.7476, 0.7228], ["Hf", 0.6764, 0.0312, 0.6571], ["O", 0.2287, 0.9239, 0.7575], ["Hf", 0.8667, 0.8723, 0.8777], ["Hf", 0.4318, 0.954, 0.7707], ["O", 0.1924, 0.8383, 0.6305], ["O", 0.9822, 0.7446, 0.7371]]}, "definitions": "The barrier for holes is the channel's valence edge less the insulator's, and that for electrons is the insulator's conduction edge less the channel's. By our own rule, the glass's valence edge passes over one filled level for every 20 anions, which in oxides usually puts it 0.2 to 0.7 eV under the highest, and with nitrogen can put it further. Its conduction edge passes over up to as many empty levels that are spread over fewer than ten atoms.", "run_times": ["r²SCAN and HSE06 on the channel's crystal in our DFT code (8 atoms): 8 s on 16 vCPUs (Intel Xeon).", "melt, quench and vibrations of the glass with PET-MAD, 6 runs (103 atoms): 1,896 to 2,025 s each on 4 vCPUs (AMD EPYC).", "r²SCAN relaxation of the glass in our DFT code, 6 runs (103 atoms): 362 to 1,810 s each on 16 vCPUs (Intel Xeon).", "levels of the glass in our DFT code, once with HSE06 and twice with dielectric-dependent PBE0, 6 runs (103 atoms): 726 to 2,652 s each on 16 vCPUs (Intel Xeon).", "melt and quench of the insulator on the channel with PET-MAD, 10 runs (283 atoms): 1,172 to 6,024 s each on 16 vCPUs (AMD EPYC).", "r²SCAN relaxation of the stack in our DFT code, 10 runs (379 atoms): 247 to 1,017 s each on 16 vCPUs (Intel Xeon)."]}